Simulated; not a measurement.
{"formula": "LiPF6", "space_group": "R-3", "property": "lattice thermal conductivity", "of": {"temperature_K": 300}, "method": {"name": "the phonons' Boltzmann equation with three-phonon, four-phonon and isotope scattering, and wave-like tunnelling between branches, on forces from r²SCAN", "program": "The DFT code, phono3py 4.13 and FourPhonon 1.3, with our own scripts for the force constants", "known_error": "In our tests near 300 K, some in PBEsol, crystals that were too anharmonic for this method or had imaginary modes came out at 0.3 to 4 times the measured value."}, "notes": ["The crystal is taken as perfectly ordered, and any mixing of its elements on one kind of site, as in a solid solution, would usually lower the conductivity, and greatly if their masses differ widely.", "Wavevectors q are in the reciprocal axes of the conventional cell.", "The remaining notes are on the crystal's structure and ground state.", "The gap of a halide in r²SCAN is typically 25 to 35% too narrow, by our tests."], "caution": "Some of these results are doubtful; see the notes after them.", "structure": {"cell": {"a": 4.843, "c": 12.631}, "sites": [["Li", "3a", 0, 0, 0], ["P", "3b", 0, 0, 0.5], ["F", "18f", 0.0418, 0.4189, 0.2405]], "relaxed_in": "r²SCAN", "starting_structure": "a calculated one from the Materials Project"}, "values": {"conductivity_W_per_m_K": null}, "ground_state": {"method": "r²SCAN", "program": "dft", "energy_above_hull_meV_per_atom": 0, "magnetic_order": "none"}, "notes_on_the_results": {"notes": ["The conductivity isn't settled, since the calculation gives its phonons a mean width of 10.7% of their frequencies, which is too wide for the method, whose limit is 8%. That width may be the method's error, since the crystal has stiff bonds, with phonons up to 933 cm⁻¹, and where such bonds swing, as in a molecular ion, this method can overstate four-phonon scattering. Without four-phonon scattering, whose calculated rates are unsure once they are so high, the mean width would be 3.9%. The fitted force constants give no imaginary phonon.", "The solution itself came to 1.58 W/(m K), as a mean over directions. That and the figures below may be far off, and count as no values. In our tests, crystals that were too anharmonic mostly came out at 0.4 to 0.9 times their measured conductivities, but CuI at 4 times. The force constants were fitted to the forces in 170 randomly displaced supercells, with Born charges found by perturbation theory with r²SCAN.", "By direction, the solution came to 1.52 W/(m K) in the plane of a and b, and 1.71 along c.", "The heat capacity is 2.75 MJ/(m³ K). In displacements as large as classical thermal motion's, the cubic forces are 13% of the harmonic ones. The strongest bonds set that figure, which says little of a loosely held atom. Over all the modes, most of which carry little heat, the phonons' widths are on average 10.7% of their frequencies, and would be 3.9% without four-phonon scattering. Four-phonon collisions make 32% of the scattering of those that carry the heat.", "Half of the heat is carried by phonons below 59 cm⁻¹, and nine tenths below 122, in a spectrum that reaches 933 and whose widest gap runs from 598 to 741. Half is carried by free paths of over 7.6 nm, in modes that hold 1.5% of the heat capacity. Half is carried by phonons that are faster than 2.3 km/s, and half by those that live longer than 3.0 ps. These medians follow whichever modes still carry the heat, so more scattering can raise them.", "By frequency, in steps of 100 cm⁻¹ from zero, the shares of the heat are 88, 3, 1, 2, 0 and 1%, with 5% above 600. By branch, counted from the lowest at each wavevector, the first 6 carry 41, 27, 20, 0, 1 and 1%, and the other 18 together 9%.", "These are the 8 modes with the largest shares of the heat on this mesh of 1,089 wavevectors, each with its number of equivalent wavevectors, its frequency, speed and lifetime, and their joint share: branch 1 at q = (1/11, 0, 0), ×6, 19 cm⁻¹, 2.8 km/s, 16 ps, 4.3%; branch 3 at q = (1/11, 0, 0), ×6, 28 cm⁻¹, 4.0 km/s, 6.6 ps, 3.6%; branch 3 at q = (0, 0, 1/3), ×2, 42 cm⁻¹, 4.6 km/s, 9.7 ps, 3.3%; branch 1 at q = (1/11, 0, 1/3), ×6, 26 cm⁻¹, 2.3 km/s, 14 ps, 2.7%; branch 1 at q = (0, 1/11, 1/3), ×6, 27 cm⁻¹, 2.4 km/s, 13 ps, 2.6%; branch 2 at q = (1/11, 0, 0), ×6, 21 cm⁻¹, 3.3 km/s, 5.9 ps, 2.1%; branch 1 at q = (1/11, 1/11, 0), ×6, 31 cm⁻¹, 2.4 km/s, 12 ps, 2.0%; branch 3 at q = (1/11, 0, 1/3), ×6, 51 cm⁻¹, 4.2 km/s, 2.9 ps, 1.8%. The modes nearest Γ also stand for the longer waves that the mesh misses, so their shares, and those of the lowest frequencies, depend on the mesh. The four-phonon rates are sampled at random, so the lifetime and share of a mode that is scattered mostly that way can be far off.", "It would be 118% higher without four-phonon scattering, the same with one isotope of each element, and 1% higher by relaxation times. The rise without four-phonon scattering is more than those collisions' share suggests, partly since it rests on modes with little other scattering, which are sampled coarsely. Tunnelling between modes gives 20% of it, or 0.32 W/(m K), which is left out of the shares of the heat above. Our own correction for the longest sound waves, which phono3py's mesh samples poorly, gives 9% of the conductivity. In grains of 100 nm, whose walls scatter every phonon, it is 1.43 W/(m K), or 91% as much. Of the heat in those grains, tunnelling aside, half is carried below 62 cm⁻¹ and nine tenths below 297, and the lowest three branches carry 86%. With the bulk crystal's tunnelling, the conductivity within such a grain is 1.39 W/(m K) along a, 1.39 along b and 1.53 along c. Tunnelling isn't calculated again for the mean values without four-phonon scattering, with one isotope of each element and in grains, but is held at 0.32 W/(m K).", "By the fitted force constants, the lowest optical mode at Γ is 102 cm⁻¹, with 100% of its kinetic energy on F; and the lowest mode of the waves that double the cell, at q = (1/2, 0, 1/2), is 80 cm⁻¹, with 81% of its kinetic energy on F and 19% on P.", "At 300 K its phonons are strongly damped. Heat then also shifts their frequencies, which is left out, and can change the value by a third or more. The widths and the four-phonon share may be too high, and the conductivity too low, since the crystal has stiff bonds, with phonons up to 933 cm⁻¹, and where such bonds swing, as in a molecular ion, this method can overstate four-phonon scattering.", "A separate calculation of its harmonic spectrum, by frozen waves, found no imaginary mode at its own wavevectors."]}, "run_times": {"this_property": ["Drawing of randomly displaced supercells: 2 s on 4 vCPUs (AMD EPYC).", "r²SCAN single point, 174 runs: from 6 s (24 atoms, 12 k-points) to 24 s (40 atoms, 12 k-points) on 4 vCPUs (AMD EPYC), summing to 37 min.", "r²SCAN DFPT permittivity and Born charges with their ground state (8 atoms, 5×5×5 k-mesh, further k-points of its own for the field's response): 7 s on 16 vCPUs (AMD EPYC).", "phono3py and FourPhonon, phonon Boltzmann transport with three-phonon scattering and randomly sampled four-phonon processes, after a fit of force constants to given forces (8 atoms, 1,089 three-phonon q-points): 3.6 min on 16 vCPUs (Intel Xeon).", "Together these used 3.5 vCPU-hours."]}}